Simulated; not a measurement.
{"formula": "Ba(BrO3)2", "space_group": "C2/c", "property": "refractive index and optical absorption", "method": {"name": "r²SCAN by independent particles, moved to HSE06's gap, without excitons, local fields, phonons or spin–orbit coupling", "program": "dft", "known_error": "In our tests on 54 crystals with direct gaps over 1.2 eV, it missed the refractive index measured below the gap by 3% on average, while Abbe numbers were about a quarter too high, and absorption near the edge was often only half the measured."}, "notes": ["Local fields, which are strong in a molecule or a molecular ion, would lower the index most along its bonds, and can halve the birefringence.", "Coordinates of k are in the reciprocal axes of the conventional cell.", "The remaining notes are on the crystal's structure and ground state.", "The gap in r²SCAN is typically 20 to 30% too narrow, by our tests."], "values": {"refractive_index_at_long_wavelengths": 1.75, "electronic_permittivity": 3.05, "refractive_index_at_589_nm": 1.78, "refractive_index_at_589_nm_by_polarisation": {"at 16° from c": 1.73, "along b": 1.74, "at 56° from a": 1.86}, "birefringence_at_long_wavelengths": 0.123, "birefringence_at_589_nm": 0.13, "abbe_number": 39, "onset_of_direct_absorption_at_1_per_μm_eV": 6.02, "onset_above_band_gap_eV": 0.03, "onset_of_direct_absorption_at_10_per_μm_eV": 6.09, "direct_absorption_at_589_nm_per_μm": 0, "efficiency_of_an_ideal_solar_cell_0.5_μm_thick_by_direct_absorption_percent": 0.0}, "structure": {"cell": {"a": 12.352, "b": 7.994, "c": 8.582, "beta": 129.47}, "sites": [["Ba", "4e", 0, 0.1473, 0.25], ["Br", "8f", 0.1908, 0.4864, 0.6863], ["O", "8f", 0.0975, 0.3397, 0.087], ["O", "8f", 0.1435, 0.052, 0.6505], ["O", "8f", 0.1894, 0.4055, 0.5059]], "relaxed_in": "r²SCAN", "starting_structure": "a measured one from the Crystallography Open Database"}, "ground_state": {"method": "r²SCAN", "program": "dft", "energy_above_hull_meV_per_atom": 119, "magnetic_order": "none"}, "notes_on_the_results": {"notes": ["Every transition is moved up by 1.14 eV, which makes the least direct gap 6.02 eV, as in HSE06. The band gap in HSE06 is 6.00 eV, and without phonons nothing is absorbed between the two.", "The transition across r²SCAN's least direct gap, at a point near k = (0.64, 0, −0.04), is weak: its Kane energy 2|p|²/m is 0.81 eV, as a mean over polarisations. The first transition at that point whose mean Kane energy is 1 eV or more lies 0.39 eV higher. But absorption is strong just above that gap, so the transition across the least direct gap doesn't describe the edge.", "Some polarisation reaches 1 per μm at 6.02 eV, and at 6.18 eV all of them do, a spread of 0.16 eV. The first polarisation lies perpendicular to the ab plane and the last along b, 90° apart.", "Up to 13 eV, the mean ε₂, smoothed by 0.1 eV, has peaks of 3.9 at 7.3 eV, 4.1 at 8.5 eV and 3.9 at 12.9 eV.", "The onsets share the error of HSE06's gap. In our tests on crystals other than halides to which it gave 4 to 6 eV, HSE06 missed 14 measured band gaps by 0.4 eV on average, nearly always too narrow, and 28 edges of absorption by as much, either way."]}, "run_times": {"this_property": ["HSE06 single point with band energies (18 atoms, 16 k-points, bands at 6 k-points): 15 s on 16 vCPUs (AMD EPYC).", "r²SCAN single point with independent-particle optics (18 atoms, 60 k-points, 135 bands, k·p interpolation between the k-points): 79 s on 4 vCPUs (AMD EPYC).", "r²SCAN single point with independent-particle optics (18 atoms, 60 k-points, 1 k-point for the optics, 49 empty bands): 28 s on 4 vCPUs (AMD EPYC).", "Together these used 11 vCPU-minutes."]}}